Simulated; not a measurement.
{"formula": "Y2AuZn7", "space_group": "P-4m2", "property": "Bader charges", "method": {"name": "r²SCAN, with Bader's analysis of the density", "program": "our DFT code", "known_error": "In our tests on over 100 crystals, our DFT code's and VASP's mean charges of an element differed by 0.01 e in the median, and by about 0.3 e at most, in perchlorates, where our DFT code's match a calculation with all the electrons."}, "notes": ["Sites are numbered by element in the order of the structure's list, and are given only where an element's atoms differ by 0.05 e or more.", "A Bader charge is not an oxidation state: in a salt it's usually smaller, and in an alloy it also counts how the atoms share the space.", "Our own script averages the atoms' charges, and gives any maximum of the density on a bond between two like atoms of a non-metal or metalloid to those atoms.", "Electrons between the atoms, as in an electride, count as an atom's unless the density has a maximum there.", "The values leave out spin–orbit coupling."], "values": {"mean_charges_e": {"Y": 1.73, "Au": -1.12, "Zn": -0.33}, "charges_of_unlike_sites_e": {"Zn1": -0.03, "Zn2": -0.29, "Zn3": -0.31, "Zn4": -0.57, "Zn5": -0.28}, "mean_basin_volumes_Å3": {"Y": 16.7, "Au": 24.9, "Zn": 17.4}}, "structure": {"cell": {"a": 4.128, "c": 10.576}, "sites": [["Y", "2g", 0, 0.5, 0.2554], ["Au", "1a", 0, 0, 0], ["Zn", "1b", 0.5, 0.5, 0], ["Zn", "1c", 0.5, 0.5, 0.5], ["Zn", "1d", 0, 0, 0.5], ["Zn", "2g", 0, 0.5, 0.6309], ["Zn", "2g", 0, 0.5, 0.8571]], "relaxed_in": "r²SCAN", "starting_structure": "a calculated one from the Alexandria database"}, "ground_state": {"method": "r²SCAN", "program": "our DFT code", "energy_above_hull_meV_per_atom": 47, "magnetic_order": "none"}, "run_times": {"this_property": ["Our DFT code, r²SCAN single point with Bader charges (10 atoms, 486 k-points): 65 s on 4 vCPUs (AMD EPYC)."]}}